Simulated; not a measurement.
{"material": "amorphous Zr₂Al₂O₇", "defect": "Cr in place of Al", "method": "These results are calculated by density functional theory, in the hybrid HSE06 unless a key names another functional. The film is modelled by 6 periodic cells, with no surface, which were chosen from 8 for a low energy and a wide gap. First the learned potential PET-MAD-S 1.6 quenched them from the melt at about 60 K/ps, with springs to keep hot anions from pairing. r²SCAN then aged each by keeping whichever of over 100 local disturbances lowered it, and r²SCAN+rVV10 relaxed it to zero stress. Plain r²SCAN then relaxed its atoms once more. Each site is a random Al atom of a cell. The film only relaxes about the defect, and isn't melted or annealed with it, so an impurity that was there during growth may be bonded otherwise. Our plane-wave PAW DFT code relaxed each charge at fixed volume and spin, first in r²SCAN (500 eV) from distorted starts and from the neighbouring charges' structures, and then in HSE06 (450 eV) from the best of those, and at some sites also from the bond that two holes make in the cell with nothing added, at Γ. Spin–orbit coupling and zero-point motion are left out. Charged cells have Kumagai and Oba's correction, and vertical levels that of Gake et al., both in our own code, with the film's dielectric constants from perturbation theory in r²SCAN, at Γ in one to three of its cells. A carrier that is trapped away from the defect gets a point charge of its own, even in a neutral cell. Where such a neutral has one pair and no spin, the defect's point charge is shifted by the dipole of the ions' moves. With a distant carrier the correction is rough, and can be off by more than the error stated below.", "known_error": "In our tests, mostly on vacancies, H and main-group guests in oxides and nitrides, a site's thermodynamic level in HSE06 moved by 0.05 eV in VASP at the same structures (root mean square), by 0.2 in a cell four times as large, and by 0.2 with 60% more starts, which moved a mean of six sites by 0.1. Most hardly moved, and a few by 1 eV or more. Those starts moved HSE06's vertical levels by 0.4 eV, and formation energies in both HSE06 and r²SCAN by 0.2, apart from two sites in Si₃N₄. Where we compared them, HSE06's gaps of such cells lay from about 1.5 eV under measured ones (SiO₂ and AlN) to about 1 over (Nb₂O₅), so whether a level near an edge is in a real film's gap isn't settled.", "check_against_measurements": "In HSE06, eleven vertical levels in amorphous oxides were 0.9 eV from measured absorption, photoemission and detrapping energies (root mean square), which misses our bar of 0.6, though an absorption also has the attraction that these leave out. The error in a change was 1.2 eV, against 2.1 for predicting none. HSE06's thermodynamic levels in two silicate glasses failed against redox potentials in melts: under 80% of pairs were in order, and changes were worse than predicting none. A melt compensates each charge and these cells don't, and the errors follow the defect's charge, by about 1 eV for each unit.", "definitions": "A level is the Fermi level at which two relaxed charges are equal in energy, whatever barrier lies between them. A vertical level keeps the atoms of its first charge, and has no attraction between electron and hole. Each method's edges are its own highest filled and lowest empty levels of the same cell with nothing added. They can be tail states, and they and the film's own traps can lie on the miscoordinated atoms that a fast quench leaves. U is the level at which a charge gains an electron less that at which it loses one. It is given only at sites where every carrier is on or beside the defect, and the spin on the Cr changes in both steps with no bond between anions made or broken, so its mean needn't be the difference of the mean levels. A carrier counts as spread if under about half of it lies in a sphere of 15 atoms' volume. So small a cell can't hold a shallow, hydrogen-like state. A state with no unpaired electron is spin-restricted. Some vertical levels' final states were also tried with two unpaired electrons, of parallel or opposed spins, and the lowest that is on or beside the defect counts. Each method has its own state of each charge, which is the lowest that it found before any correction, except that one with a spread carrier has to be 0.7 eV lower to count, and one with a carrier trapped elsewhere 0.5 eV. Charges that weren't tried can be lower, as the film itself can trap further carriers. A bond is any contact within 0.45 Å of the covalent radii's sum that no third atom bridges at over 80°. But two cations, or two anions, that have two N or O neighbours in common count as bonded only if they share a filled orbital near the gap. Formation energies have the Fermi level at the method's own valence edge, and exchange atoms with bcc Cr and fcc Al. They leave out what the glass itself gained, where undoing the defect shows a gain. If the Cr held all the change, its formal valence would be the charge plus 3. An atom's spin or share is that in its Voronoi cell. Where a state lists contacts between the film's cations, two that have an N or O neighbour in common appear only if they share a filled orbital near the gap. A real bond can be missing from that list.", "charges_tried": ["+3", "+2", "+1", "0", "−1"], "site": "5 of 6", "place_angstrom": [7.71, 7.57, 6.02], "bonds_of_the_Al_that_was_there_in_r2scan": "O at 1.80, O at 1.84, O at 1.85, O at 1.92, O at 1.97 Å", "the_host_cells_atoms_by_number_of_bonds_in_r2scan": {"Al": {"4": 6, "5": 8, "6": 6}, "O": {"2": 1, "3": 45, "4": 22, "5": 2}, "Zr": {"5": 1, "6": 5, "7": 12, "8": 2}}, "structure_before_relaxing_made_from_the_r2scan_host": {"lattice_angstrom": [[10.869, -0.009, 0.049], [-0.009, 10.993, -0.006], [0.049, -0.006, 10.431]], "positions_angstrom": {"Al1": [4.54, 2.2, 2.85], "Al2": [7.23, 6.58, 1.4], "Al3": [8.77, 4.85, 7.53], "Al4": [7.01, 7.08, 8.87], "Al5": [2.07, 6.8, 0.19], "Al6": [2.4, 2.73, 5.15], "Al7": [10.61, 6.17, 1.85], "Al8": [3.78, 3.19, 8.09], "Al9": [0.81, 1.35, 6.95], "Al10": [2.2, 9.69, 9.17], "Al11": [6.32, 4.21, 2.94], "Al12": [1.89, 7.08, 7.37], "Al13": [0.9, 4.27, 7.18], "Al14": [6.48, 4.08, 9.86], "Al15": [10.73, 0.27, 9.33], "Al16": [2.63, 1.6, 0.32], "Al17": [9.0, 5.16, 4.29], "Al18": [6.86, 0.26, 3.56], "Al19": [4.09, 6.06, 8.89], "O20": [10.3, 10.08, 3.22], "O21": [1.22, 5.75, 6.29], "O22": [7.69, 0.36, 1.95], "O23": [5.91, 7.18, 5.48], "O24": [10.47, 1.78, 8.33], "O25": [1.42, 1.98, 3.73], "O26": [4.53, 3.98, 2.56], "O27": [4.63, 10.39, 7.67], "O28": [9.18, 8.86, 5.87], "O29": [0.25, 7.78, 7.9], "O30": [10.21, 2.39, 2.43], "O31": [8.55, 1.32, 4.14], "O32": [1.42, 8.1, 5.55], "O33": [4.32, 8.1, 2.23], "O34": [5.29, 10.44, 3.0], "O35": [7.63, 3.9, 8.44], "O36": [5.32, 7.36, 8.68], "O37": [1.88, 6.07, 2.02], "O38": [0.51, 9.73, 10.02], "O39": [10.82, 4.63, 1.04], "O40": [3.54, 6.63, 4.18], "O41": [6.42, 0.64, 5.35], "O42": [9.19, 2.91, 10.43], "O43": [3.74, 6.48, 6.97], "O44": [0.26, 7.19, 0.34], "O45": [8.87, 6.48, 2.0], "O46": [2.47, 8.55, 0.35], "O47": [7.41, 9.53, 4.18], "O48": [6.85, 8.86, 7.02], "O49": [2.08, 10.28, 2.38], "O50": [0.95, 1.31, 10.34], "O51": [6.52, 2.17, 9.91], "O52": [3.2, 10.86, 10.04], "O53": [3.78, 2.18, 9.52], "O54": [10.35, 4.6, 8.26], "O55": [3.42, 3.81, 6.41], "O56": [3.84, 1.22, 1.6], "O57": [3.95, 1.98, 4.45], "O58": [6.32, 2.14, 3.16], "O59": [8.75, 4.31, 5.85], "O60": [2.49, 1.23, 6.31], "O61": [0.74, 2.95, 6.05], "O62": [5.01, 1.94, 7.36], "O63": [8.09, 3.92, 3.42], "O64": [10.67, 5.2, 3.64], "O65": [2.02, 3.2, 0.94], "O66": [2.32, 4.39, 4.16], "O67": [6.96, 5.92, 10.2], "O68": [0.12, 7.64, 2.97], "O69": [9.61, 9.98, 8.11], "O70": [7.2, 0.06, 8.56], "O71": [9.12, 0.4, 10.19], "O72": [4.91, 4.48, 8.81], "O73": [3.83, 6.16, 0.27], "O74": [8.26, 1.65, 6.8], "O75": [1.89, 3.52, 8.45], "O76": [9.44, 9.06, 1.13], "O77": [2.25, 6.23, 8.94], "O78": [1.17, 10.76, 7.96], "O79": [8.04, 6.51, 7.5], "O80": [5.61, 10.26, 0.19], "O81": [6.89, 3.91, 1.23], "O82": [6.0, 4.2, 4.88], "O83": [10.73, 0.31, 5.83], "O84": [6.07, 6.02, 2.65], "O85": [2.76, 8.61, 7.89], "O86": [4.41, 9.47, 5.24], "O87": [7.09, 8.33, 1.95], "O88": [8.47, 6.82, 4.56], "O89": [7.97, 8.31, 9.63], "Zr90": [5.14, 0.71, 9.17], "Zr91": [10.55, 0.92, 3.88], "Zr92": [4.37, 0.57, 5.95], "Zr93": [3.9, 10.02, 1.46], "Zr94": [7.96, 10.5, 6.7], "Zr95": [8.28, 1.89, 8.83], "Zr96": [4.37, 5.26, 5.45], "Zr97": [0.68, 9.19, 1.63], "Zr98": [0.15, 9.37, 6.51], "Zr99": [9.99, 8.29, 9.5], "Zr100": [1.05, 3.66, 2.59], "Zr101": [7.61, 10.09, 0.36], "Zr102": [0.35, 3.29, 9.92], "Zr103": [8.88, 8.44, 3.13], "Zr104": [4.71, 8.46, 6.99], "Zr105": [7.42, 2.65, 5.23], "Zr106": [8.27, 2.4, 1.75], "Zr107": [3.98, 5.94, 2.19], "Zr108": [5.53, 8.5, 3.76], "Zr109": [1.43, 6.46, 4.34], "Cr110": [7.71, 7.57, 6.02]}}, "gap_in_hse06_ev": 4.98, "gap_in_r2scan_ev": 3.8, "levels": [{"charges": "+3/+2", "above_valence_edge_in_hse06_ev": 0.75, "below_conduction_edge_in_hse06_ev": 4.23, "above_valence_edge_in_r2scan_ev": 0.06, "notes_on_hse06": ["Here a carrier lies mainly on the film's atoms beyond the defect's first neighbours at charge +3 and +2, in a trap that the film has anyway or that the defect made."]}, {"charges": "+2/+1", "above_valence_edge_in_hse06_ev": 0.88, "below_conduction_edge_in_hse06_ev": 4.1, "above_valence_edge_in_r2scan_ev": -0.09, "notes_on_hse06": ["Here a carrier lies mainly on the film's atoms beyond the defect's first neighbours at charge +2, in a trap that the film has anyway or that the defect made."]}, {"charges": "+1/0", "above_valence_edge_in_hse06_ev": 1.05, "below_conduction_edge_in_hse06_ev": 3.92, "above_valence_edge_in_r2scan_ev": 0.62}, {"charges": "0/−1", "above_valence_edge_in_hse06_ev": 3.37, "below_conduction_edge_in_hse06_ev": 1.61, "above_valence_edge_in_r2scan_ev": 2.84}], "vertical_levels": [{"from_charge": "+1", "to_charge": "0", "above_valence_edge_in_hse06_ev": 2.72, "below_conduction_edge_in_hse06_ev": 2.26}, {"from_charge": "0", "to_charge": "+1", "above_valence_edge_in_hse06_ev": -0.1, "below_conduction_edge_in_hse06_ev": 5.07, "notes_on_hse06": ["Here it lies within the valence band."]}, {"from_charge": "−1", "to_charge": "0", "above_valence_edge_in_hse06_ev": 1.62, "below_conduction_edge_in_hse06_ev": 3.36}], "u_by_charge_in_hse06_ev": {"0": 2.32}, "states_in_hse06": [{"charge": "+3", "unpaired_electrons": 2, "carriers": "some trapped elsewhere in the film", "lowest_of_the_charges_tried_at_fermi_levels": "below 0.75 eV", "formation_energy_in_r2scan_ev": 1.9, "correction_included_in_hse06_ev": 1.05, "bonds_of_the_added_Cr": "O at 1.81, O at 1.83, O at 1.90, O at 2.00, O at 2.00, O at 2.06 Å", "new_bonds_between_anions": ["O42–O71 at 1.45 Å"], "atoms_with_most_spin": [{"atom": "Cr110", "spin": 1.97}], "trapped_pairs": [{"what": "two holes, in a new bond", "mainly_on": [{"atom": "O42", "from_the_added_atom_angstrom": 7.5, "bonds": "O at 1.45, Zr at 2.15, Zr at 2.18, Zr at 2.40 Å"}, {"atom": "O71", "from_the_added_atom_angstrom": 6.3, "bonds": "O at 1.45, Al at 1.95, Zr at 2.17, Zr at 2.58 Å"}]}], "other_minima": [{"uncorrected_energy_over_this_in_hse06_ev": 0.95, "unpaired_electrons": 2}, {"uncorrected_energy_over_this_in_hse06_ev": 1.86, "unpaired_electrons": 0, "carriers": "on or beside the defect"}], "unpaired_electrons_tried_in_either_method": [0, 2], "starts": {"HSE06": 4, "r²SCAN": 14}, "largest_force_ev_per_angstrom": 0.027, "relaxed_positions_of_atoms_that_moved_over_0.15_angstrom": {"Al17": [9.1, 5.08, 4.42], "O28": [9.13, 9.0, 6.04], "O35": [7.82, 3.95, 8.63], "O39": [10.71, 4.53, 1.0], "O41": [6.48, 0.48, 5.33], "O42": [9.34, 2.24, 10.6], "O47": [7.33, 8.95, 4.3], "O69": [9.62, 10.13, 8.29], "O70": [7.25, 0.04, 8.76], "O71": [9.29, 0.82, 10.31], "O81": [7.03, 3.87, 1.28], "O87": [7.1, 8.39, 1.78], "O88": [8.67, 6.79, 4.64], "Zr94": [7.93, 10.49, 6.88], "Zr101": [7.49, 9.98, 0.41], "Zr102": [0.51, 3.31, 9.85], "Zr106": [8.24, 2.36, 2.08], "Zr108": [5.34, 8.4, 3.81], "Cr110": [7.63, 7.69, 5.82]}}, {"charge": "+2", "unpaired_electrons": 3, "carriers": "some trapped elsewhere in the film", "lowest_of_the_charges_tried_at_fermi_levels": "above 0.75 eV and below 0.88 eV", "formation_energy_in_r2scan_ev": 1.96, "correction_included_in_hse06_ev": 0.6, "bonds_of_the_added_Cr": "O at 1.92, O at 1.93, O at 2.00, O at 2.00, O at 2.06, O at 2.18 Å", "new_bonds_between_anions": ["O42–O71 at 1.45 Å"], "atoms_with_most_spin": [{"atom": "Cr110", "spin": 2.81}], "trapped_pairs": [{"what": "two holes, in a new bond", "mainly_on": [{"atom": "O42", "from_the_added_atom_angstrom": 7.4, "bonds": "O at 1.45, Zr at 2.15, Zr at 2.19, Zr at 2.40 Å"}, {"atom": "O71", "from_the_added_atom_angstrom": 6.3, "bonds": "O at 1.45, Al at 1.95, Zr at 2.17, Zr at 2.62 Å"}]}], "other_minima": [{"uncorrected_energy_over_this_in_hse06_ev": 0.33, "unpaired_electrons": 1}, {"uncorrected_energy_over_this_in_hse06_ev": 0.34, "unpaired_electrons": 3}, {"uncorrected_energy_over_this_in_hse06_ev": 0.73, "unpaired_electrons": 1, "carriers": "on or beside the defect"}], "unpaired_electrons_tried_in_either_method": [1, 3], "starts": {"HSE06": 7, "r²SCAN": 21}, "largest_force_ev_per_angstrom": 0.031, "relaxed_positions_of_atoms_that_moved_over_0.15_angstrom": {"O28": [9.19, 9.03, 6.04], "O32": [1.32, 8.17, 5.44], "O35": [7.81, 3.95, 8.62], "O39": [10.71, 4.53, 0.98], "O42": [9.35, 2.26, 10.59], "O47": [7.33, 9.17, 4.26], "O69": [9.63, 10.13, 8.31], "O70": [7.25, 0.05, 8.77], "O71": [9.3, 0.84, 10.32], "O81": [7.04, 3.84, 1.27], "O87": [7.08, 8.37, 1.8], "O88": [8.64, 6.81, 4.5], "Zr94": [7.94, 10.49, 6.87], "Zr101": [7.48, 9.96, 0.41], "Zr102": [0.52, 3.32, 9.83], "Zr106": [8.23, 2.31, 2.07], "Zr108": [5.35, 8.41, 3.83], "Cr110": [7.67, 7.74, 5.87]}}, {"charge": "+1", "unpaired_electrons": 2, "carriers": "on or beside the defect", "lowest_of_the_charges_tried_at_fermi_levels": "above 0.88 eV and below 1.05 eV", "formation_energy_in_r2scan_ev": 1.87, "correction_included_in_hse06_ev": 0.19, "bonds_of_the_added_Cr": "O at 1.78, O at 1.84, O at 1.84, O at 1.88, O at 1.92 Å", "atoms_with_most_spin": [{"atom": "Cr110", "spin": 1.94}], "other_minima": [{"uncorrected_energy_over_this_in_hse06_ev": 0.05, "unpaired_electrons": 2}, {"uncorrected_energy_over_this_in_hse06_ev": 0.24, "unpaired_electrons": 2, "carriers": "some trapped elsewhere in the film"}, {"uncorrected_energy_over_this_in_hse06_ev": 0.24, "unpaired_electrons": 4, "carriers": "some trapped elsewhere in the film"}, {"uncorrected_energy_over_this_in_hse06_ev": 2.23, "unpaired_electrons": 4, "carriers": "some trapped elsewhere in the film"}], "unpaired_electrons_tried_in_either_method": [0, 2, 4], "starts": {"HSE06": 5, "r²SCAN": 10}, "largest_force_ev_per_angstrom": 0.014, "relaxed_positions_of_atoms_that_moved_over_0.15_angstrom": {"O23": [6.13, 7.37, 5.41], "O55": [3.25, 3.72, 6.49], "O60": [2.42, 1.12, 6.25], "Zr96": [4.15, 5.03, 5.37]}}, {"charge": "0", "unpaired_electrons": 3, "carriers": "on or beside the defect", "lowest_of_the_charges_tried_at_fermi_levels": "above 1.05 eV and below 3.37 eV", "formation_energy_in_r2scan_ev": 2.5, "bonds_of_the_added_Cr": "O at 1.92, O at 1.93, O at 1.99, O at 2.01, O at 2.06, O at 2.10 Å", "atoms_with_most_spin": [{"atom": "Cr110", "spin": 2.8}], "unpaired_electrons_tried_in_either_method": [1, 3], "starts": {"HSE06": 2, "r²SCAN": 9}, "largest_force_ev_per_angstrom": 0.017, "relaxed_positions_of_atoms_that_moved_over_0.15_angstrom": {"O28": [9.22, 8.99, 5.95], "O47": [7.36, 9.14, 4.32], "O88": [8.6, 6.79, 4.47], "Cr110": [7.67, 7.75, 5.85]}}, {"charge": "−1", "unpaired_electrons": 4, "carriers": "on or beside the defect", "lowest_of_the_charges_tried_at_fermi_levels": "above 3.37 eV", "formation_energy_in_r2scan_ev": 5.33, "correction_included_in_hse06_ev": 0.0, "bonds_of_the_added_Cr": "O at 1.94, O at 1.97, O at 2.07, O at 2.10, O at 2.35 Å", "atoms_with_most_spin": [{"atom": "Cr110", "spin": 3.62}], "unpaired_electrons_tried_in_either_method": [0, 2, 4], "starts": {"HSE06": 1, "r²SCAN": 12}, "largest_force_ev_per_angstrom": 0.02, "relaxed_positions_of_atoms_that_moved_over_0.15_angstrom": {"O23": [5.73, 7.17, 5.42], "O28": [9.26, 9.0, 5.73], "O79": [8.38, 6.57, 7.91], "O88": [8.58, 6.81, 4.4]}}]}